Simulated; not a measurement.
{"formula": "Sr2AgAs", "space_group": "Fm-3m", "property": "effective masses", "method": {"name": "r²SCAN+rVV10 without spin–orbit coupling or phonons, as the bare bands' conductivity masses, averaged over each edge's carriers at 300 K", "program": "The DFT code and BoltzTraP2 26.3.1", "known_error": "In our tests against HSE06 with spin–orbit coupling, r²SCAN's mean masses were 8% off for the electrons of 12 semiconductors and 13% off for the holes of nine, which were mostly too light."}, "notes": ["The distance to the next band is the least at one k-point, among the states within 0.1 eV of the edge.", "Coordinates of k are in the reciprocal axes of the conventional cell."], "caution": "The crystal's structure or ground state is in some doubt; see the notes after the results.", "values": {"electron_mass_mₑ": 0.16, "electron_density_of_states_mass_mₑ": 1.1, "effective_density_of_conduction_states_at_300_K_per_cm3": 2.9e+19, "conduction_bottom_at": "near k = (0.42, 0, 0)", "distance_to_the_next_conduction_band_eV": 1.05, "hole_mass_mₑ": 0.14, "hole_density_of_states_mass_mₑ": 0.61, "effective_density_of_valence_states_at_300_K_per_cm3": 1.2e+19, "valence_top_at": "L", "distance_to_the_next_valence_band_eV": 1.76}, "structure": {"cell": {"a": 7.607}, "sites": [["Sr", "8c", 0.25, 0.25, 0.25], ["Ag", "4a", 0, 0, 0], ["As", "4b", 0.5, 0.5, 0.5]], "relaxed_in": "r²SCAN+rVV10", "starting_structure": "a calculated one from the Alexandria database"}, "ground_state": {"method": "r²SCAN+rVV10", "program": "dft", "energy_above_hull_meV_per_atom": 122, "magnetic_order": "none"}, "notes_on_the_results": {"notes": ["The remaining notes are on the crystal's structure and ground state.", "In r²SCAN+rVV10, a gap as narrow as this crystal's is often half the real one, or less."]}, "run_times": {"this_property": ["r²SCAN+rVV10 single point with band energies, 6 runs (4 atoms, 6×6×6 k-mesh): from 4 s (bands at 29 k-points) to 13 s (bands at 196 k-points) on 4 vCPUs (Intel Xeon), summing to 51 s.", "BoltzTraP2, band interpolation and Boltzmann transport (4 atoms, 3 bands, 542 irreducible k-points): 24 s on 4 vCPUs (Intel Xeon).", "Together these used 5.0 vCPU-minutes."]}}